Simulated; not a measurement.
{"formula": "Cs3Rb2CeF9", "space_group": "P-3m1", "property": "relaxed structure and formation energy", "method": {"name": "r²SCAN", "program": "dft", "known_error": "On oxides and halides in our tests, it missed measured formation enthalpies by 0.07 eV per atom and volumes by 1% on average. Its competing phases and elements may have used any of our builds. Put on one zero, their energies agreed within 0.13 meV per atom in nine of ten, but about one magnetic run in fifty ended in another state."}, "notes": ["A learned potential took the relaxation's first steps, and DFT finished it. No distortion of lower symmetry was looked for, except any that an order of spins or orbitals brings, so the crystal may be unstable against one.", "The hull is built from a list of measured and predicted phases of these elements, in the same method. Most of those were relaxed by a learned potential and then loosely by DFT, which in a few left the potential's cell as it was.", "A label such as Cs1 counts that element's sites, in the structure's order.", "The formation energy is relative to bcc Cs, bcc Rb, fcc Ce and F₂ molecules.", "Our list of phases has no other structure of this formula, so none was compared.", "The gap of a halide in r²SCAN is typically 25 to 35% too narrow, by our tests."], "structure": {"cell": {"a": 7.083, "c": 8.752}, "sites": [["Cs", "1a", 0, 0, 0], ["Cs", "2d", "1/3", "2/3", 0.2299], ["Rb", "2d", "1/3", "2/3", 0.8042], ["Ce", "1b", 0, 0, 0.5], ["F", "3e", 0.5, 0, 0], ["F", "6i", 0.1395, 0.8605, 0.6505]], "relaxed_in": "r²SCAN", "before_relaxation": {"source": "a calculated one from the Alexandria database", "space_group": "P-3m1", "cell": {"a": 7.188, "c": 8.877}, "sites": [["Cs", "1a", 0, 0, 0], ["Cs", "2d", "1/3", "2/3", 0.2282], ["Rb", "2d", "1/3", "2/3", 0.8027], ["Ce", "1b", 0, 0, 0.5], ["F", "3e", 0.5, 0, 0], ["F", "6i", 0.1391, 0.8609, 0.6482]]}}, "values": {"formation_energy_eV_per_atom": -3.274, "energy_above_hull_meV_per_atom": 59, "cohesive_energy_eV_per_atom": 4.3, "band_gap_eV": 1.91, "gap_is_direct": true, "least_direct_gap_eV": 1.91, "density_g_per_cm3": 3.85, "volume_Å3_per_atom": 25.35, "magnetic_order": "none", "dimensions_of_bonding": 3, "is_polar": false, "nearest_neighbours_Å": {"Ce–F": 2.16, "Rb–F": 2.67, "Cs–F": 2.87}, "neighbours": {"Cs1": "12 F (6 at 3.51 and 6 at 3.54 Å) [CsF₁₂ cuboctahedron]", "Cs2": "9 F (3 at 2.87 and 6 at 3.71 Å) and 1 Rb at 3.73 Å [3 more F at 4.38 Å]", "Rb": "6 F (3 at 2.67 and 3 at 2.73 Å) [RbF₆ octahedron, angles 83 to 98°]", "Ce": "6 F at 2.16 Å [CeF₆ octahedron, angles 87 to 93°]", "F1": "2 Rb at 2.67 Å and 4 Cs (2 at 2.87 and 2 at 3.54 Å)", "F2": "1 Ce at 2.16 Å, 1 Rb at 2.73 Å and 3 Cs (1 at 3.51 and 2 at 3.71 Å)"}, "lowest_mixture_of_other_formulas": [{"formula": "Cs3CeF7", "space_group": "Cm", "share_of_atoms": 0.44, "formation_energy_eV_per_atom": -3.498, "structure_is_by_analogy": true}, {"formula": "Rb5CeF9", "space_group": "Cmc2_1", "share_of_atoms": 0.4, "formation_energy_eV_per_atom": -3.343, "structure_is_by_analogy": true}, {"formula": "CsF", "space_group": "Fm-3m", "share_of_atoms": 0.16, "formation_energy_eV_per_atom": -2.856, "structure_is_from": "the Materials Project"}], "energy_above_that_mixture_meV_per_atom": 59}, "notes_on_the_results": {"notes": ["No moments survive from a start with parallel spins.", "The band gap is direct, at A."]}, "run_times": {"relaxation_and_ground_state": ["The learned potential PET-MAD, first guess at the structure, which DFT may not use (15 atoms): 11 s on 4 vCPUs (AMD EPYC).", "r²SCAN single point, 2 runs (15 atoms): 23 s (135 k-points) and 26 s (36 k-points, spin-polarised) on 4 vCPUs (Intel Xeon).", "r²SCAN relaxation (15 atoms, 36 k-points, 5 steps): 13 s on 4 vCPUs (AMD EPYC).", "r²SCAN single point with band energies, 2 runs (15 atoms, 36 k-points): 11 s (bands at 25 k-points) and 20 s (bands at 12 k-points) on 4 vCPUs.", "Together these used 6.9 vCPU-minutes."]}}